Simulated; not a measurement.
{"material": "amorphous SiO₂/largely crystalline HfO₂ with an oxide layer of 75% Li and 25% Mo", "family": "dipole layers between amorphous silica and largely crystalline hafnia", "design": {"dopant": "Mo", "codopant": "Li", "share": 75}, "added_cations_1e14_per_cm2": {"Li": 5.44, "Mo": 1.81}, "method": "Learned potentials made this structure. NEP89 quenched the two films, and PET-MAD relaxed them, and then, with every mass set to 25 u, melted the middle of the stack at 5000 K, held it at 3200 K for 4.5 ps, cooled it to 1400 K in 9 ps and then to 100 K, and relaxed it. r²SCAN at 500 eV (PAW, Γ point, dipole correction) then relaxed it for up to 12 steps, towards 0.12 eV/Å. Atoms tagged 0 stayed where the potentials put them, and those tagged 2 moved as one body. The undoped stacks' and crystalline oxides' values were calculated beforehand in the DFT code, with the same PAW files. A threshold shift is the vacuum step of a blank, which is the same stack with a layer of HfO₂, less this stack's.", "check_against_measurements": "This method missed its check: for six elements, differences between mean shifts were 0.32 V off, where 0.25 was allowed and predicting no change gives 0.44. That supports a large change's direction, and not its size. The other quantities are unchecked. No measured shift was compared for Li. No measured shift was compared for Mo.", "limits": "There is no silicon channel, gate metal or fixed charge, and the layer was put at the interface by hand. The potentials have no explicit long-range electrostatics. PET-MAD's energies favour large dipoles more than r²SCAN's do, so it probably exaggerates differences between layers. The slab's free faces can set its gap. The melt's height is fixed by an assumed volume for each oxide, which the added thickness mostly repeats.", "note": "This is one small glass. Its step scatters from glass to glass by 0.6 to 1.2 V, depending on the layer, so only the mean of many is a prediction. A state's shares are as the DFT code divides it among the atoms, and another division would give other shares.", "zero_of_the_shifts": "The blank only adds HfO₂ to HfO₂, which should shift nothing, yet its vacuum step lies 0.26 ± 0.05 V from that of the stack with no layer, for an unknown cause. So the zero of these shifts is unsure by about that much, and those from the blank were mostly more negative than the measured ones.", "threshold_shift_of_all_cells_V": {"mean": -0.818, "standard_error": 0.082, "cells": 128, "mean_from_the_stack_with_no_layer": -0.553}, "r2SCAN": {"vacuum_step_hafnia_less_silica_eV": 0.181, "slab_gap_eV": 2.352, "highest_filled_state_shares": {"Si": 0.0, "O": 0.94, "Hf": 0.06, "Li": 0.0, "Mo": 0.0}, "lowest_empty_state_shares": {"Si": 0.02, "O": 0.39, "Hf": 0.0, "Li": 0.01, "Mo": 0.57}, "threshold_shift_V": -2.203, "largest_force_left_eV_per_angstrom": 0.117, "dopants": {"Li": {"effective_coordination_number": 2.84, "oxygen_bond_angstrom": 1.949, "share_of_its_oxygens_on_Si": 0.65, "share_of_its_oxygens_on_Hf": 0.65}, "Mo": {"effective_coordination_number": 3.78, "oxygen_bond_angstrom": 1.755, "share_of_its_oxygens_on_Si": 0.5, "share_of_its_oxygens_on_Hf": 0.0}}, "Si_O_Si_bridges": 41, "oxygens_on_one_Si": 14, "O_O_bonds": 0}, "structure_from_the_learned_potentials": {"cell_angstrom": [10.5, 10.5, 28.0], "elements": "Si O Si O Si O Si Si O O O Si O Si O O O Si O O O O Si O Si O O O O Si O O O O O O Si Si Si Si Si O O O O O Si O O O O O O O O O Si O O O Si Si O O O Si O Si O O Si Si O O Hf Hf O O Hf O Hf O O O O Hf Hf O Hf O Hf O O Hf O O O O O Hf O Hf O O O O Hf O O O O Hf O O Hf O O Hf Hf O O Hf O Hf Hf O Hf O O O Hf O O O Hf O O O O O O Hf Hf O Li Li Li O O O O Li O O O Mo O Mo Li Li O", "tags": "01010000111111011111110110011001001011101000011110000010000101001101001012122112212112211222111221112121111122121111221112221212122122122212122211111111111111111", "positions_angstrom": [[3.743, 9.258, 7.115], [3.651, 4.364, 10.1], [0.996, 9.025, 6.274], [3.622, 1.698, 10.693], [5.669, 6.847, 7.281], [3.729, 0.395, 7.329], [1.188, 6.043, 5.954], [9.689, 3.949, 5.723], [9.185, 9.53, 12.398], [1.396, 8.12, 13.022], [7.516, 6.021, 10.893], [8.717, 1.403, 9.165], [1.611, 8.386, 10.491], [10.289, 3.421, 10.76], [6.398, 7.084, 8.706], [7.352, 7.112, 13.478], [2.002, 0.053, 11.979], [6.855, 6.032, 12.375], [0.416, 4.579, 9.682], [8.647, 0.309, 10.323], [10.391, 3.699, 15.02], [9.919, 4.02, 12.127], [3.985, 4.706, 6.076], [6.746, 1.956, 13.161], [2.074, 1.14, 10.754], [5.349, 4.508, 5.15], [6.988, 3.467, 6.984], [9.03, 2.806, 9.897], [9.848, 1.269, 13.788], [10.188, 5.199, 8.389], [9.614, 4.097, 7.35], [7.635, 10.34, 14.349], [8.946, 6.193, 8.673], [3.477, 3.138, 6.314], [9.965, 9.235, 14.818], [4.702, 2.614, 8.396], [6.3, 0.768, 14.188], [8.159, 9.496, 11.125], [4.423, 2.994, 9.972], [4.295, 1.884, 7.011], [6.051, 3.23, 12.483], [2.595, 9.152, 5.966], [4.532, 5.652, 7.326], [8.241, 4.316, 5.018], [0.747, 9.041, 7.884], [1.003, 2.309, 10.788], [2.267, 8.934, 11.899], [6.634, 9.401, 11.655], [8.419, 8.3, 10.059], [8.18, 1.117, 5.979], [0.695, 7.567, 5.607], [9.844, 1.242, 7.989], [0.072, 10.287, 5.786], [0.232, 5.026, 5.137], [1.857, 0.26, 9.414], [2.716, 5.594, 5.551], [6.854, 4.629, 5.832], [5.634, 1.477, 6.199], [7.288, 1.22, 8.39], [5.803, 3.017, 10.892], [9.772, 1.103, 6.337], [9.167, 10.294, 13.827], [5.046, 8.304, 6.779], [3.22, 8.6, 8.508], [7.014, 4.479, 12.892], [7.791, 6.9, 9.569], [6.85, 6.189, 6.342], [1.803, 9.182, 9.094], [0.929, 5.877, 7.565], [10.278, 2.436, 5.539], [0.441, 2.23, 14.587], [7.044, 1.832, 6.894], [5.298, 6.481, 12.269], [2.954, 3.053, 20.97], [5.411, 1.51, 17.534], [1.705, 6.545, 22.556], [5.808, 4.8, 22.98], [1.709, 1.05, 18.767], [2.965, 9.974, 18.87], [0.558, 4.796, 22.982], [1.706, 3.047, 22.556], [1.168, 3.321, 17.861], [8.203, 3.047, 20.97], [9.397, 1.403, 19.388], [0.538, 6.515, 15.291], [9.617, 8.295, 21.452], [6.955, 3.048, 22.556], [1.743, 2.567, 13.587], [2.778, 2.904, 18.872], [0.561, 8.296, 22.976], [4.368, 8.299, 21.452], [5.482, 10.049, 21.166], [3.87, 4.779, 19.328], [5.311, 4.885, 17.849], [2.243, 8.74, 15.644], [0.56, 1.298, 22.979], [8.202, 6.55, 20.969], [4.071, 3.086, 17.379], [3.821, 8.653, 12.082], [5.206, 8.228, 17.204], [3.001, 4.801, 22.928], [8.168, 6.402, 18.76], [0.231, 6.544, 21.166], [3.991, 6.503, 17.337], [6.512, 6.6, 17.398], [1.729, 8.502, 18.662], [8.258, 10.063, 18.768], [9.352, 4.789, 19.262], [0.233, 3.048, 21.166], [2.952, 10.047, 20.968], [5.747, 1.224, 15.596], [9.618, 4.796, 21.453], [8.941, 6.023, 16.93], [6.753, 4.871, 19.256], [0.075, 1.462, 17.626], [4.19, 1.327, 19.318], [8.252, 1.301, 22.928], [1.704, 10.046, 22.553], [5.582, 8.364, 13.201], [5.226, 8.307, 15.168], [6.772, 9.271, 17.744], [9.618, 1.298, 21.452], [5.81, 1.298, 22.981], [6.954, 6.548, 22.555], [7.962, 3.109, 18.834], [3.002, 8.298, 22.926], [2.637, 6.743, 18.818], [3.002, 1.299, 22.921], [9.006, 8.204, 19.296], [8.249, 4.799, 22.924], [4.368, 4.799, 21.453], [9.228, 2.999, 17.281], [8.253, 8.298, 22.928], [8.202, 10.049, 20.971], [10.446, 4.72, 16.914], [5.481, 3.048, 21.167], [2.952, 6.548, 20.969], [5.81, 8.3, 22.979], [4.291, 8.322, 19.264], [0.229, 10.047, 21.166], [5.094, 10.43, 13.509], [4.37, 1.298, 21.45], [6.956, 10.048, 22.557], [5.481, 6.55, 21.165], [7.724, 6.874, 15.701], [3.88, 5.765, 11.336], [2.262, 5.014, 9.179], [0.97, 1.351, 15.804], [6.94, 1.274, 18.798], [2.447, 5.3, 12.611], [2.91, 4.656, 15.223], [4.929, 0.08, 11.597], [4.173, 10.152, 17.222], [6.514, 3.308, 17.325], [1.208, 5.85, 17.943], [0.916, 8.11, 14.787], [9.496, 10.341, 17.306], [2.882, 4.02, 13.665], [9.059, 4.072, 13.631], [4.049, 10.087, 15.266], [4.591, 3.462, 13.191]]}, "structure_after_r2SCAN": {"cell_angstrom": [10.5, 10.5, 28.0], "elements": "Si O Si O Si O Si Si O O O Si O Si O O O Si O O O O Si O Si O O O O Si O O O O O O Si Si Si Si Si O O O O O Si O O O O O O O O O Si O O O Si Si O O O Si O Si O O Si Si O O Hf Hf O O Hf O Hf O O O O Hf Hf O Hf O Hf O O Hf O O O O O Hf O Hf O O O O Hf O O O O Hf O O Hf O O Hf Hf O O Hf O Hf Hf O Hf O O O Hf O O O Hf O O O O O O Hf Hf O Li Li Li O O O O Li O O O Mo O Mo Li Li O", "tags": "01010000111111011111110110011001001011101000011110000010000101001101001012122112212112211222111221112121111122121111221112221212122122122212122211111111111111111", "positions_angstrom": [[3.743, 9.258, 7.115], [3.598, 4.352, 10.072], [0.996, 9.025, 6.274], [3.593, 1.692, 10.685], [5.669, 6.847, 7.281], [3.729, 0.395, 7.329], [1.188, 6.043, 5.954], [9.689, 3.949, 5.723], [9.118, 9.5, 12.388], [1.308, 8.084, 12.983], [7.492, 5.999, 10.881], [8.713, 1.394, 9.168], [1.553, 8.366, 10.46], [10.278, 3.414, 10.757], [6.398, 7.084, 8.706], [7.264, 7.093, 13.45], [1.958, 0.022, 11.966], [6.791, 6.004, 12.344], [0.41, 4.564, 9.673], [8.637, 0.288, 10.307], [10.272, 3.665, 14.983], [9.904, 4.035, 12.111], [3.985, 4.706, 6.076], [6.667, 1.921, 13.13], [2.051, 1.125, 10.758], [5.349, 4.508, 5.15], [6.988, 3.467, 6.984], [9.021, 2.798, 9.892], [9.754, 1.245, 13.739], [10.188, 5.199, 8.389], [9.614, 4.097, 7.35], [7.542, 10.3, 14.315], [8.946, 6.193, 8.673], [3.477, 3.138, 6.314], [9.904, 9.223, 14.791], [4.702, 2.614, 8.396], [6.207, 0.728, 14.147], [8.117, 9.48, 11.104], [4.388, 2.992, 9.969], [4.295, 1.884, 7.011], [5.984, 3.214, 12.482], [2.595, 9.152, 5.966], [4.532, 5.652, 7.326], [8.241, 4.316, 5.018], [0.747, 9.041, 7.884], [0.976, 2.289, 10.778], [2.196, 8.896, 11.881], [6.58, 9.382, 11.589], [8.412, 8.285, 10.049], [8.18, 1.117, 5.979], [0.695, 7.567, 5.607], [9.844, 1.242, 7.989], [0.072, 10.287, 5.786], [0.232, 5.026, 5.137], [1.858, 0.253, 9.409], [2.716, 5.594, 5.551], [6.854, 4.629, 5.832], [5.634, 1.477, 6.199], [7.288, 1.22, 8.39], [5.763, 3.035, 10.881], [9.772, 1.103, 6.337], [9.085, 10.267, 13.814], [5.046, 8.304, 6.779], [3.22, 8.6, 8.508], [6.956, 4.46, 12.88], [7.785, 6.887, 9.572], [6.85, 6.189, 6.342], [1.799, 9.18, 9.092], [0.929, 5.877, 7.565], [10.278, 2.436, 5.539], [0.337, 2.201, 14.564], [7.044, 1.832, 6.894], [5.238, 6.438, 12.209], [2.692, 3.027, 20.891], [5.179, 1.479, 17.462], [1.443, 6.519, 22.478], [5.546, 4.773, 22.902], [1.477, 1.02, 18.701], [2.739, 9.955, 18.783], [0.296, 4.77, 22.904], [1.444, 3.021, 22.478], [0.94, 3.286, 17.797], [7.941, 3.02, 20.892], [9.161, 1.381, 19.304], [0.439, 6.479, 15.271], [9.355, 8.269, 21.374], [6.693, 3.022, 22.478], [1.654, 2.534, 13.573], [2.552, 2.879, 18.796], [0.299, 8.27, 22.898], [4.106, 8.273, 21.373], [5.22, 10.023, 21.088], [3.635, 4.747, 19.246], [5.083, 4.851, 17.778], [2.175, 8.706, 15.567], [0.298, 1.272, 22.901], [7.94, 6.524, 20.891], [3.838, 3.046, 17.293], [3.747, 8.59, 12.03], [4.979, 8.188, 17.151], [2.739, 4.775, 22.85], [7.926, 6.386, 18.677], [-0.031, 6.518, 21.088], [3.761, 6.474, 17.262], [6.28, 6.548, 17.308], [1.53, 8.481, 18.493], [8.038, 10.023, 18.686], [9.11, 4.766, 19.157], [-0.029, 3.022, 21.088], [2.69, 10.021, 20.89], [5.608, 1.176, 15.535], [9.356, 4.769, 21.375], [8.735, 6.026, 16.849], [6.519, 4.839, 19.18], [-0.154, 1.437, 17.568], [3.96, 1.304, 19.235], [7.99, 1.275, 22.849], [1.442, 10.02, 22.475], [5.505, 8.327, 13.168], [5.081, 8.266, 15.097], [6.567, 9.175, 17.701], [9.356, 1.272, 21.374], [5.548, 1.271, 22.903], [6.692, 6.522, 22.477], [7.726, 3.072, 18.752], [2.74, 8.272, 22.848], [2.417, 6.722, 18.748], [2.74, 1.273, 22.843], [8.794, 8.174, 19.219], [7.987, 4.773, 22.846], [4.106, 4.773, 21.374], [8.997, 2.968, 17.198], [7.991, 8.272, 22.85], [7.94, 10.023, 20.892], [10.216, 4.694, 16.902], [5.219, 3.022, 21.089], [2.69, 6.522, 20.891], [5.548, 8.274, 22.901], [4.059, 8.302, 19.185], [-0.033, 10.02, 21.088], [5.024, 10.383, 13.43], [4.108, 1.272, 21.372], [6.694, 10.022, 22.479], [5.219, 6.524, 21.087], [7.487, 6.811, 15.668], [3.786, 5.768, 11.318], [2.211, 5.022, 9.204], [0.84, 1.306, 15.775], [6.71, 1.226, 18.702], [2.368, 5.239, 12.549], [2.795, 4.652, 15.176], [4.908, 0.008, 11.523], [3.979, 10.129, 17.139], [6.284, 3.275, 17.256], [0.981, 5.802, 17.939], [0.825, 8.067, 14.751], [9.232, 10.35, 17.195], [2.797, 3.983, 13.635], [9.005, 4.106, 13.6], [3.896, 10.058, 15.194], [4.523, 3.442, 13.184]]}, "run_times": ["melt and quench of 2 cells with the learned potential PET-MAD, 64 runs (161 atoms): 2,026 to 5,312 s each on 4 vCPUs (AMD EPYC, Intel Xeon).", "r²SCAN relaxation, 128 runs (161 atoms): 101 to 1,311 s each on 16 vCPUs (AMD EPYC, Intel Xeon).", "HSE06 single point, 4 runs (161 atoms): 416 to 1,036 s each on 16 vCPUs (AMD EPYC, Intel Xeon)."]}